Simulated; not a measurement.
{"formula": "GdPt2", "space_group": "Fd-3m", "property": "relaxed structure and ground state", "method": {"name": "r²SCAN", "program": "dft", "spin_orbit_shift_from": {"band gap": "r²SCAN+SOC", "formation energy": "r²SCAN+SOC"}, "in_general": "The crystal is relaxed with density functional theory in a plane-wave PAW code, using r²SCAN, a meta-GGA functional, with spin. DFT starts from a learned potential's guess (PET-MAD or PET-OMat) where that lies near the starting structure, and from the starting structure too where the guess goes far. A few collinear magnetic orders are tried wherever a moment survives, and the relaxation keeps the starting symmetry unless such an order lowers it. All this is at 0 K, for perfectly ordered crystals, without zero-point energy, spin–orbit coupling, a Hubbard U or long-range dispersion forces."}, "caution": "Some of these results are doubtful; see the notes after them.", "structure": {"origin_choice": 2, "cell": {"a": 7.676}, "sites": [["Gd", "8a", 0.125, 0.125, 0.125], ["Pt", "16d", 0.5, 0.5, 0.5]], "relaxed_in": "r²SCAN", "starting_structure": "a measured one from the Crystallography Open Database", "before_relaxation": {"space_group": "Fd-3m", "origin_choice": 2, "cell": {"a": 7.634}, "sites": [["Gd", "8a", 0.125, 0.125, 0.125], ["Pt", "16d", 0.5, 0.5, 0.5]]}}, "values": {"volume_Å3_per_atom": 18.85, "density_g_per_cm3": 16.08, "formation_energy_eV_per_atom": -1.144, "cohesive_energy_eV_per_atom": 6.27, "band_gap_eV": 0.0, "formation_energy_with_spin_orbit_eV_per_atom": -1.13, "band_gap_with_spin_orbit_eV": 0.0, "magnetic_order": "ferromagnetic", "net_spin_moment_μB_per_formula_unit": 7.14, "largest_atomic_spin_moment_μB": 7.11}, "measured": ["Measured at an unlisted temperature: a = 7.634 Å (Journal of Physics F 6, 1125, 1976; COD 1522996). The relaxed volume is 1.7% larger."], "notes_on_the_results": {"notes": ["Relaxed GdPt₂: space group Fd-3m, 6 atoms in the primitive cell, 18.85 Å³ per atom, 16.08 g/cm³", "Neighbours: Gd has 12 Pt at 3.18 Å and 4 Gd at 3.32 Å. Pt has 6 Pt at 2.71 Å and 6 Gd at 3.18 Å [icosahedron].", "Formation energy: −1.144 eV per atom, from ferromagnetic hcp Gd (space group P6_3/mmc) and fcc Pt (space group Fm-3m).", "Cohesive energy: 6.27 eV per atom, from free atoms. The elements' own are Gd 4.02, Pt 5.68. The calculated values leave out spin–orbit coupling.", "Magnetism: undecided, since the lowest states are too close to rank with confidence. One has opposed spins and no net moment, and the results here are for another, which is ferromagnetic, with a net moment of 7.14 μB per formula unit (μ₀M = 1.472 T). The moments within atomic spheres, whose radii are about 0.4 of each atom's shortest bond and so grow with it, are Gd 7.11, Pt −0.06 μB.", "This is the lowest state found from five collinear starts. On the structure relaxed from parallel spins, rougher runs with fewer k-points give the states these energies in meV per Gd, by the share of Gd–Gd pairs that are opposed: parallel, 0; 3/4 at 3.32 Å, +4.1; 1/4 at 3.32 Å, +5.4; half at 3.32 Å, +7.1; all at 3.32 Å, +12.2. With the full k-points, and relaxed only where that promised a gain, the best other state lies 1.3 meV per Gd higher.", "Band gap (r²SCAN): none, so it is a metal. The density of states at the Fermi level, averaged over about 0.1 eV, is 0.48 per eV per atom. Its spin polarisation is 15%, in favour of the majority spin.", "In r²SCAN it is a metal with spin–orbit coupling and without it. The coupling lowers the density of states at the Fermi level by 0.05 per eV per atom, to 0.43.", "Spin moments in μB with the coupling (and without it, on the same k-mesh), started from the ground state's own along c: Gd 7.08 (7.11), net 7.13 (7.18) per formula unit. Orbital moments aren't counted.", "In r²SCAN the coupling raises the formation energy by 0.014 eV per atom, to −1.130."], "on_the_method": {"caveats": ["The calculated values leave out spin–orbit coupling."]}}, "run_times": {"this_calculation": ["r²SCAN single point, 7 runs (6 atoms, spin-polarised): from 4 s (7×7×7 k-mesh, light settings) to 16 s (9×9×9 k-mesh) on 4 vCPUs, summing to 75 s.", "r²SCAN single point, 4 runs (12 atoms, spin-polarised): from 7 s (256 k-points, light settings) to 13 s (216 k-points, light settings) on 16 vCPUs, summing to 41 s.", "r²SCAN relaxation (6 atoms, 7×7×7 k-mesh, spin-polarised, 4 steps): 9 s on 4 vCPUs (AMD EPYC).", "r²SCAN single point with band energies (6 atoms, 1,024 k-points, bands at 72 k-points, spin-polarised): 29 s on 4 vCPUs (Intel Xeon).", "r²SCAN single point with density of states (6 atoms, 6×6×6 k-mesh, 12×12×12 k-mesh for the density of states, spin-polarised): 18 s on 4 vCPUs (Intel Xeon).", "r²SCAN+SOC single point with density of states (6 atoms, 6×6×6 k-mesh, 12×12×12 k-mesh for the density of states): 60 s on 16 vCPUs (AMD EPYC).", "Together these used 36 vCPU-minutes."]}}